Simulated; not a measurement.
{"formula": "Y4AlBi", "space_group": "F-43m", "property": "Bader charges", "method": {"name": "r²SCAN, with Bader's analysis of the density", "program": "our DFT code", "known_error": "In our tests on over 100 crystals, our DFT code's and VASP's mean charges of an element differed by 0.01 e in the median, and by about 0.3 e at most, in perchlorates, where our DFT code's match a calculation with all the electrons."}, "notes": ["Sites are numbered by element in the order of the structure's list, and are given only where an element's atoms differ by 0.05 e or more.", "A Bader charge is not an oxidation state: in a salt it's usually smaller, and in an alloy it also counts how the atoms share the space.", "Our own script averages the atoms' charges, and gives any maximum of the density on a bond between two like atoms of a non-metal or metalloid to those atoms.", "The values leave out spin–orbit coupling."], "caution": "Some of these results are doubtful; see the notes after them.", "values": {"mean_charges_e": null}, "structure": {"cell": {"a": 14.106}, "sites": [["Y", "16e", 0.122, 0.122, 0.122], ["Y", "24f", 0.3032, 0, 0], ["Y", "24g", 0.5638, 0.25, 0.25], ["Al", "16e", 0.9045, 0.9045, 0.9045], ["Bi", "16e", 0.3486, 0.3486, 0.3486]], "relaxed_in": "r²SCAN", "starting_structure": "a calculated one from the Alexandria database"}, "ground_state": {"method": "r²SCAN", "program": "our DFT code", "energy_above_hull_meV_per_atom": 83, "magnetic_order": "ferromagnetic", "kind_of_order_is_decided_in_this_method": false}, "notes_on_the_results": {"notes": ["A run for this analysis departs from the ground state's: a moment differs by 0.39 μB. So one of the two isn't converged, or they are in different states. For that reason its figures, which follow, don't count as the crystal's values.", "Bader charges, in e, as each element's mean: Y +1.07, Al −2.26 and Bi −2.01.", "Where an element's atoms differ, their charges by site are: Y1 +1.17, Y2 +1.21 and Y3 +0.86.", "The atoms' regions have mean volumes, in Å³, of: Y 23.2, Al 39.5 and Bi 43.2.", "The remaining notes are on the crystal's structure and ground state.", "The magnetic order is undecided, since a rougher run with opposed spins, which are slight within the atomic spheres, ended near or below parallel spins and wasn't followed up. DFT often gives a metal weak moments that the real one lacks, so this one's may not be real."]}, "run_times": {"this_property": ["Our DFT code, r²SCAN single point with Bader charges (24 atoms, 5×5×5 k-mesh, spin-polarised): 2.8 min on 16 vCPUs (Intel Xeon)."]}}